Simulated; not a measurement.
{"series": "Wet etching of Si(OH)₃–OGa(OH)₂(H₂O), with 3 further water molecules", "what_changes": "the etchant", "about": "These values are gathered from the members' own records, and the series may have further members that aren't given here. A pair of members is compared in the methods that have both. The methods disagree on it if two put it in opposite orders, each by more than any stated margin, and it's otherwise too close to tell if one is within that margin. Signs are counted likewise. A percentage is null where the mean size is within the margin. Agreement between methods doesn't show that they're right.", "quantities": [{"quantity": "the free-energy barrier at 25 °C, in kJ/mol, as the largest rise from the separate reactants, their complex or an intermediate", "methods_and_checks": ["Each cluster is a free molecule, whose name gives the bond that breaks after a dash, or as atoms 1 and 2 of its SMILES, and one step's rate isn't a film's etch rate. The functionals' values are def2-TZVPD single points by PySCF 2.15.1, in SMD water unless another continuum is named, on B3LYP-D4's structures, which a learned potential proposed, and with B3LYP-D4's vibrations. Any CCSD(T) is Psi4 1.11's DLPNO, with MP2's correction to the basis limit and ωB97M-V's solvation. The separate reactants are the cluster alone, and the etchant with its waters, each at 1 mol/L but for water, which is pure. Every method's barrier is along the path whose top is the lowest found by ωB97M-V, though it may start from a minimum beside that path, and every method's highest free energy is on that same path, which needn't be the lowest by the other methods. These calculations missed their check against measurements. ωB97M-V's barriers are 13 kJ/mol (17%) off on average for molecules in water, and order 49 of 53 clearly different pairs rightly, but its differences are about as far off as the measured ones are large. Against films' etch rates it's 27 kJ/mol (30%) off for Si, Ge and their compounds, and 44 (54%) too low for metals' oxides. It orders only 24 of 35 clear pairs of films rightly, and wrongly makes nitride faster than silica in dilute HF, and Ge slower than Si in H₂O₂.", "A metal starts with at most four neighbours here, fewer than it has in many solids, and so may react far more easily than its film. Its levels include its uptake of water, which is taken to be fast, so they aren't like for like with a nonmetal's. It can take up only the case's own few waters, which it shares with any second metal, so it may still have too few.", {"for": ["OH⁻", "H₃O⁺ (hydrolysis)", "water, helped by H₃PO₄"], "about": "Water's own path also runs in such a bath, so a barrier above water's doesn't mean that this etchant slows the step."}, {"for": ["HF with H₃O⁺"], "about": "The etchant's parts start together, and the cost of bringing them together from a dilute bath is left out."}], "members": [{"member": "water", "note": "Associative.", "ωB97M-V": 77.5, "PBE0-D3(BJ)": 81.1, "r²SCAN-D4": 74.3, "LC-ωPBE-D3(BJ)": 75.2, "ωB97M-V in C-PCM": 78.4}, {"member": "OH⁻", "note": "Associative.", "ωB97M-V": 104.4, "PBE0-D3(BJ)": 102.8, "r²SCAN-D4": 97.1, "LC-ωPBE-D3(BJ)": 99.2, "ωB97M-V in C-PCM": 108.5}, {"member": "H₃O⁺ (hydrolysis)", "note": "Associative. Its record lists a doubt.", "ωB97M-V": 62.0, "PBE0-D3(BJ)": 62.7, "r²SCAN-D4": 64.2, "LC-ωPBE-D3(BJ)": 58.7}, {"member": "HF", "note": "Associative.", "ωB97M-V": 54.7, "PBE0-D3(BJ)": 39.8, "r²SCAN-D4": 44.0, "LC-ωPBE-D3(BJ)": 45.3, "ωB97M-V in C-PCM": 59.0}, {"member": "F⁻", "note": "Associative. Its record lists a doubt.", "ωB97M-V": 60.8, "PBE0-D3(BJ)": 70.4, "LC-ωPBE-D3(BJ)": 65.3, "ωB97M-V in C-PCM": 66.7}, {"member": "HF₂⁻", "note": "Associative.", "ωB97M-V": 44.4, "PBE0-D3(BJ)": 41.4, "r²SCAN-D4": 46.1, "LC-ωPBE-D3(BJ)": 43.8, "ωB97M-V in C-PCM": 41.7}, {"member": "HF with H₃O⁺", "note": "Associative. Its zero leaves out the coming together of HF and H₃O⁺ from a dilute bath, whose free energy is +21 kJ/mol by ωB97M-V at 1 mol/L, from three waters round each.", "ωB97M-V": 56.5, "PBE0-D3(BJ)": 50.9, "LC-ωPBE-D3(BJ)": 52.0, "ωB97M-V in C-PCM": 63.6}, {"member": "H₃PO₄", "note": "Associative.", "ωB97M-V": 58.5, "r²SCAN-D4": 58.7, "LC-ωPBE-D3(BJ)": 61.8, "ωB97M-V in C-PCM": 69.4}, {"member": "water, helped by H₃PO₄", "note": "Associative. Its record lists a doubt.", "ωB97M-V": 63.8, "PBE0-D3(BJ)": 83.3, "r²SCAN-D4": 62.9, "LC-ωPBE-D3(BJ)": 72.3, "ωB97M-V in C-PCM": 62.7}]}, {"quantity": "the path's highest free energy above the separate reactants at 25 °C, in kJ/mol", "methods_and_checks": ["Each cluster is a free molecule, whose name gives the bond that breaks after a dash, or as atoms 1 and 2 of its SMILES, and one step's rate isn't a film's etch rate. The functionals' values are def2-TZVPD single points by PySCF 2.15.1, in SMD water unless another continuum is named, on B3LYP-D4's structures, which a learned potential proposed, and with B3LYP-D4's vibrations. Any CCSD(T) is Psi4 1.11's DLPNO, with MP2's correction to the basis limit and ωB97M-V's solvation. The separate reactants are the cluster alone, and the etchant with its waters, each at 1 mol/L but for water, which is pure. Every method's barrier is along the path whose top is the lowest found by ωB97M-V, though it may start from a minimum beside that path, and every method's highest free energy is on that same path, which needn't be the lowest by the other methods. These calculations missed their check against measurements. ωB97M-V's barriers are 13 kJ/mol (17%) off on average for molecules in water, and order 49 of 53 clearly different pairs rightly, but its differences are about as far off as the measured ones are large. Against films' etch rates it's 27 kJ/mol (30%) off for Si, Ge and their compounds, and 44 (54%) too low for metals' oxides. It orders only 24 of 35 clear pairs of films rightly, and wrongly makes nitride faster than silica in dilute HF, and Ge slower than Si in H₂O₂.", "A metal starts with at most four neighbours here, fewer than it has in many solids, and so may react far more easily than its film. Its levels include its uptake of water, which is taken to be fast, so they aren't like for like with a nonmetal's. It can take up only the case's own few waters, which it shares with any second metal, so it may still have too few.", {"for": ["OH⁻", "H₃O⁺ (hydrolysis)", "water, helped by H₃PO₄"], "about": "Water's own path also runs in such a bath, so a barrier above water's doesn't mean that this etchant slows the step."}, {"for": ["HF with H₃O⁺"], "about": "The etchant's parts start together, and the cost of bringing them together from a dilute bath is left out."}], "members": [{"member": "water", "ωB97M-V": 62.8, "PBE0-D3(BJ)": 58.3, "r²SCAN-D4": 48.5, "LC-ωPBE-D3(BJ)": 60.7, "ωB97M-V in C-PCM": 62.0}, {"member": "OH⁻", "ωB97M-V": 33.7, "PBE0-D3(BJ)": 32.6, "r²SCAN-D4": 20.3, "LC-ωPBE-D3(BJ)": 36.1, "ωB97M-V in C-PCM": 22.1}, {"member": "H₃O⁺ (hydrolysis)", "ωB97M-V": 48.6, "PBE0-D3(BJ)": 52.1, "r²SCAN-D4": 46.4, "LC-ωPBE-D3(BJ)": 53.7, "ωB97M-V in C-PCM": 48.5}, {"member": "HF", "ωB97M-V": 41.8, "PBE0-D3(BJ)": 37.5, "r²SCAN-D4": 23.8, "LC-ωPBE-D3(BJ)": 41.4, "ωB97M-V in C-PCM": 44.2}, {"member": "F⁻", "ωB97M-V": 47.6, "PBE0-D3(BJ)": 50.0, "LC-ωPBE-D3(BJ)": 57.1, "ωB97M-V in C-PCM": 40.3}, {"member": "HF₂⁻", "ωB97M-V": 39.1, "PBE0-D3(BJ)": 33.7, "r²SCAN-D4": 20.1, "LC-ωPBE-D3(BJ)": 43.8, "ωB97M-V in C-PCM": 31.7}, {"member": "HF with H₃O⁺", "ωB97M-V": 1.8, "PBE0-D3(BJ)": 11.9, "LC-ωPBE-D3(BJ)": 9.6, "ωB97M-V in C-PCM": 3.7}, {"member": "H₃PO₄", "ωB97M-V": 37.0, "r²SCAN-D4": 27.4, "LC-ωPBE-D3(BJ)": 45.5, "ωB97M-V in C-PCM": 45.6}, {"member": "water, helped by H₃PO₄", "ωB97M-V": 44.5, "PBE0-D3(BJ)": 50.4, "r²SCAN-D4": 28.4, "LC-ωPBE-D3(BJ)": 48.4, "ωB97M-V in C-PCM": 47.9}]}, {"quantity": "the free energy of the whole reaction with the neutral reagent, between separate molecules with no explicit water at 25 °C, in kJ/mol", "methods_and_checks": ["Each cluster is a free molecule, whose name gives the bond that breaks after a dash, or as atoms 1 and 2 of its SMILES, and one step's rate isn't a film's etch rate. The functionals' values are def2-TZVPD single points by PySCF 2.15.1, in SMD water unless another continuum is named, on B3LYP-D4's structures, which a learned potential proposed, and with B3LYP-D4's vibrations. Any CCSD(T) is Psi4 1.11's DLPNO, with MP2's correction to the basis limit and ωB97M-V's solvation. The separate reactants are the cluster alone, and the etchant with its waters, each at 1 mol/L but for water, which is pure.", "Against eight measured equilibria, ωB97M-V's net reactions are 28 kJ/mol (109%) too favourable for the four in which HF replaces a borate's OH, and 6 (47%) off on average for the rest.", {"for": ["HF"], "about": "Against the NBS tables (Wagman et al., J. Phys. Chem. Ref. Data 11, Suppl. 2, 1982), ωB97M-V in SMD hydrates a lone HF 14 kJ/mol (43%) too weakly, and a water 4 kJ/mol (16%) too strongly, which by itself makes the side with HF too high."}], "members": [{"member": "water", "ωB97M-V": 10.3, "PBE0-D3(BJ)": 12.4, "r²SCAN-D4": 11.9, "LC-ωPBE-D3(BJ)": 12.1, "CCSD(T)": 10.4, "ωB97M-V in C-PCM": 16.5}, {"member": "HF", "ωB97M-V": -23.9, "PBE0-D3(BJ)": -20.4, "r²SCAN-D4": -24.4, "LC-ωPBE-D3(BJ)": -20.9, "CCSD(T)": -24.7, "ωB97M-V in C-PCM": -15.3}, {"member": "H₃PO₄", "ωB97M-V": 17.7, "PBE0-D3(BJ)": 19.4, "r²SCAN-D4": 20.3, "LC-ωPBE-D3(BJ)": 17.7, "CCSD(T)": 16.2, "ωB97M-V in C-PCM": 22.1}], "agreement": {"margin": 4.0, "all methods": {"on_each_member's_sign": {"agree": 3, "disagree": 0}, "on_each_pair's_order": {"agree": 3, "disagree": 0}}, "PBE0-D3(BJ) against ωB97M-V": {"on_each_member's_sign": {"agree": 3, "disagree": 0}, "on_each_pair's_order": {"agree": 3, "disagree": 0}, "mean_difference": 2.43, "mean_absolute_difference_as_percent_of_the_mean_size": 14.1, "mean_absolute_difference_in_changes_between_members_as_percent_of_their_mean_size": 4.3}, "r²SCAN-D4 against ωB97M-V": {"on_each_member's_sign": {"agree": 3, "disagree": 0}, "on_each_pair's_order": {"agree": 3, "disagree": 0}, "mean_difference": 1.23, "mean_absolute_difference_as_percent_of_the_mean_size": 9.1, "mean_absolute_difference_in_changes_between_members_as_percent_of_their_mean_size": 7.5}, "LC-ωPBE-D3(BJ) against ωB97M-V": {"on_each_member's_sign": {"agree": 3, "disagree": 0}, "on_each_pair's_order": {"agree": 3, "disagree": 0}, "mean_difference": 1.6, "mean_absolute_difference_as_percent_of_the_mean_size": 9.2, "mean_absolute_difference_in_changes_between_members_as_percent_of_their_mean_size": 7.2}, "CCSD(T) against ωB97M-V": {"on_each_member's_sign": {"agree": 3, "disagree": 0}, "on_each_pair's_order": {"agree": 3, "disagree": 0}, "mean_difference": -0.733, "mean_absolute_difference_as_percent_of_the_mean_size": 4.6, "mean_absolute_difference_in_changes_between_members_as_percent_of_their_mean_size": 3.8}, "ωB97M-V in C-PCM against ωB97M-V": {"on_each_member's_sign": {"agree": 3, "disagree": 0}, "on_each_pair's_order": {"agree": 3, "disagree": 0}, "mean_difference": 6.4, "mean_absolute_difference_as_percent_of_the_mean_size": 37.0, "mean_absolute_difference_in_changes_between_members_as_percent_of_their_mean_size": 10.1}}}]}